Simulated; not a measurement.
{"formula": "YBi2IrO8", "space_group": "Cmmm", "property": "lattice thermal conductivity", "of": {"temperature_K": 300}, "method": {"name": "harmonic phonons by finite displacements in r²SCAN", "program": "Our DFT code for the forces and phonopy 4.13 for the interpolation, with our own scripts for the force constants and sums", "known_error": "In our tests of r²SCAN, 11 of 136 crystals with a measured structure had an imaginary mode, and in 7 crystals whose lowest mode was at 20i to 73i cm⁻¹, VASP's lay within 9 cm⁻¹ of it."}, "notes": ["The electrons are smeared by 0.15 eV, which weakens any anomaly that comes from the Fermi surface.", "The k-points can move a metal's low modes far: in our tests a denser mesh raised one by half in one metal, and made a large imaginary one real in another.", "The spectrum is that of this magnetic state, and weak moments that the real metal lacks could hide an instability.", "Wavevectors q are in the reciprocal axes of the conventional cell.", "The vibrations are calculated without spin–orbit coupling, which can shift them with such heavy atoms.", "The remaining notes are on the crystal's structure and ground state.", "Without a U, r²SCAN can turn an insulating oxide or halide with moments into a metal.", "The magnetic orders were compared without spin–orbit coupling, which is strong on Ir, and can change which is lowest.", "r²SCAN can give a metal moments that are too large, or that the real one lacks, and can choose the wrong order."], "caution": "Some of these results are doubtful; see the notes after them.", "values": {"conductivity_W_per_m_K": null}, "structure": {"cell": {"a": 7.023, "b": 7.095, "c": 6.79}, "sites": [["Y", "2a", 0, 0, 0], ["Bi", "4l", 0, 0.5, 0.2549], ["Ir", "2d", 0, 0, 0.5], ["O", "4i", 0, 0.3151, 0], ["O", "4j", 0, 0.2676, 0.5], ["O", "8o", 0.1832, 0, 0.2772]], "relaxed_in": "r²SCAN", "starting_structure": "a calculated one from the Alexandria database"}, "ground_state": {"method": "r²SCAN", "program": "our DFT code", "energy_above_hull_meV_per_atom": 100, "magnetic_order": "antiferromagnetic"}, "notes_on_the_results": {"notes": ["No conductivity was calculated, since the Boltzmann equation needs every phonon to be real.", "There are imaginary modes at 1 of the 6 wavevectors that were calculated. The lowest calculated mode is 54i cm⁻¹ at q = (1/2, 1/2, 1/2). It has 53% of its kinetic energy on Ir and 46% on O. O moves furthest. So in r²SCAN the crystal would distort at 0 K, but that functional can invent such a mode in a magnetic metal. In our test it gave a stable ferromagnet (hcp Co) a mode of about 250i cm⁻¹ in two codes, where PBEsol has a real one at 266 cm⁻¹.", "The remaining notes are on the crystal's structure and ground state.", "The crystal's relaxation began in space group P2/m with 12 atoms in the primitive cell, and ended within 0.03 Å of the higher symmetry of space group Cmmm.", "Spin–orbit coupling takes the ground state's density of states at the Fermi level from 0.21 to 0.26 per eV per atom."]}, "run_times": {"this_property": ["Our DFT code, r²SCAN single point, 71 runs (spin-polarised): from 42 s (24 atoms, 6×6×6 k-mesh) to 25 min (48 atoms, 192 k-points) on 16 vCPUs, summing to 8.2 h.", "phonopy, phonon spectrum and thermal properties from given force constants (12 atoms): 2 s on 4 vCPUs (Intel Xeon).", "phonopy, phonon density of states from given force constants (12 atoms): 1 s on 4 vCPUs (Intel Xeon).", "Together these used 131 vCPU-hours."]}}